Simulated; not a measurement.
{"material": "Tm on Ga₂AsSb(001)", "family": "semiconductors under one contact", "design": {"semiconductor": "Ga2AsSb", "face": "(001)", "contact": "Tm"}, "name": "Tm on Ga₂AsSb(001)", "semiconductor": "Ga2AsSb", "semiconductor_face": "(001)", "contact": "Tm", "contact_structure": "hcp", "contact_space_group": "P6_3/mmc", "spin": "none, so any magnetic order is left out", "terminating_element": null, "segregated_element": null, "method": "Periodic cells of alternating semiconductor and contact, each with two interfaces and its own orientation of the contact, which takes the strain. The learned potential PET-MAD chose each cell's endings and arrangement. Our DFT code then relaxed all but the semiconductor's middle in r²SCAN (PAW, 480 eV). A barrier joins r²SCAN's Fermi level to the bulk's HSE06 band edges through the electrostatic potential in that middle, with spin–orbit coupling in the valence edge. It and the interface energy are means of the cell's two interfaces. The interface energy is against the bulk semiconductor and the strained contact, whose strain energy is the learned potential's, at the chemical potentials given, which are in the middle of any range that is left free, and against the pure element for any added atoms. That with no reservoir has each cell at the potentials that favour it least, of those that the two crystals allow with the difference between the two mixed elements held as given. A relaxation has settled once its forces are under 0.12 eV/Å and the next step promises under 0.03 eV, or once they are under 0.35 eV/Å and two steps have gained under 0.03 eV.", "check_against_measurements": {"summary": "The calculated electron barriers were compared with 84 published values, for cleanly laid metals and a few silicides on 16 semiconductors, and their difference between two semiconductors under one contact was 0.42 eV off (root mean square), or 0.38 eV without two partly finished cases. Diamond, SiC, GaN and ZnO were then set aside, as their barriers had been 0.6 to 1.2 eV off in separate checks of changing the contact, and on the other eleven it was 0.30 eV off, against 0.58 eV for predicting none, with barriers that were 0.16 eV too low on average, and nearly 0.4 eV on ZnS, ZnTe and CdTe. The difference between two contacts on one III–V crystal was worse than predicting none, and so was that between two nitrides or other such compounds on Si or Ge. On Ge, counting a later comparison, six of the seven contacts that were calculated under 0.35 eV measure 0.49 to 0.60. The ordered alloys, InAs, GaSb, AlSb, AlP, BP, BAs, BeTe, CdSe, the polar faces of CdS, compound contacts on any of these but Si and Ge, hole barriers, interface energies and the effect of changing the face are unchecked.", "properties": {"electron barrier": {"bar": "missed, with an error in a change of 0.42 eV, against a bar of 0.40 and 1.50 for predicting no change, once two partly finished cases are counted", "least_change_taken_as_resolved": "0.45 eV"}}, "failed": {"a barrier's change between two contacts on one III–V crystal": "an error in a change of 0.22 eV, against a bar of 0.40 and 0.17 for predicting no change", "a barrier's change between two nitrides or other such compounds on Si or Ge": "an error in a change of 0.36 eV, against a bar of 0.40 and 0.26 for predicting no change"}}, "known_limit": "Where our DFT code holds a lanthanide's 4f shell in the core, it uses pslibrary's PAW files with an added f projector. That projector was set by agreement with VASP, so a repeat in VASP isn't wholly independent.", "notes": ["arsenic's chemical potential is against its layers as r²SCAN relaxed them, which lie much further apart than in grey arsenic", "the 4f electrons of Tm are held in the core, as for a trivalent atom", "every interface is clean and at 0 K; the search lets the outer 3 to 4 Å of each crystal mix, which for a reactive metal can take up most or all of the contact, as that may be only 11 Å thick", "the search is short and can miss the lowest arrangement, and the barriers have no image lowering or band bending", "the k-mesh is shifted to leave out the zone's centre, so states at a band's very edge aren't sampled; a negative barrier means that the Fermi level lies in the band, and its size is rough", "VASP supplied the band edges' small steps from the k-mesh to the true extrema, and the spin–orbit shift", "the learned potential was given Y in place of Tm", "the two mixed elements' chemical potentials differ as the energies of formation of GaAs and GaSb do, or as nearly as the contact allows", "Ga₂AsSb is an ordered crystal, which stands for the alloy with equal parts", "a parent compound's calculated gap is 0.2 to 0.4 eV too narrow, so this crystal's is probably narrower than the real alloy's"], "caution": "Some of these results are doubtful; see the notes after them.", "electron_barrier_eV": -0.17, "hole_barrier_eV": 0.58, "hse06_band_gap_eV": 0.41, "interface_energy_J_per_m2": null, "interface_energy_with_no_reservoir_J_per_m2": null, "values_are": "means over the cells", "cells_without_a_result": 0, "barrier_standard_error_eV": 0.14, "barrier_standard_error_is": "from the 0.14 eV by which such a contact's cells usually scatter", "chemical_potentials_against_the_elements_eV": {"Ga": -0.2, "As": -0.63, "Sb": -0.2, "Tm": 0.0}, "cells": [{"contact_face": "(0001)", "contact_strains_percent": [-0.5, -4.2], "area_angstrom2": 52.3, "formula": "As15Ga26Sb16Tm26", "electron_barrier_eV": -0.17, "hole_barrier_eV": 0.58, "interface_energy_J_per_m2": null, "k_mesh": [6, 4, 1], "largest_force_eV_per_angstrom": 0.052, "relaxation_settled": true, "thickest_mixed_layer_angstrom": 7.3, "contact_atoms": 26, "contact_atoms_over_3.6_angstrom_from_the_semiconductors": 2, "structure_from_the_learned_potential": {"lattice_angstrom": [[4.176, 4.176, 0.0], [-8.351, 4.176, 0.0], [-0.909, 3.167, 41.945]], "species": ["Tm", "Tm", "Tm", "Tm", "Tm", "As", "As", "Ga", "Tm", "Tm", "Tm", "Ga", "Sb", "As", "Ga", "Tm", "Tm", "Tm", "Sb", "Sb", "Sb", "Ga", "Ga", "Ga", "As", "As", "As", "Ga", "Ga", "Ga", "Sb", "Sb", "Sb", "Ga", "Ga", "Ga", "As", "As", "As", "Ga", "Ga", "Ga", "Sb", "Sb", "Sb", "Ga", "Ga", "Ga", "As", "As", "As", "Ga", "Ga", "Ga", "Sb", "Sb", "Sb", "Ga", "Ga", "Ga", "Tm", "As", "Tm", "Tm", "As", "As", "Ga", "Tm", "Tm", "Sb", "Sb", "Tm", "Ga", "Tm", "Tm", "Tm", "Tm", "Sb", "Tm", "Tm", "Tm", "Tm", "Tm"], "cartesian_positions_angstrom": [[0.881, 1.733, -18.775], [-4.096, 6.685, -18.66], [1.921, 4.9, -18.716], [-1.691, 4.132, -18.685], [-4.968, 3.254, -18.586], [0.027, 5.121, -16.759], [-3.725, 4.74, -16.603], [-0.055, 0.281, -16.398], [-6.101, 6.297, -15.227], [-2.229, 2.427, -15.228], [-1.984, 6.464, -15.103], [-0.002, 0.49, -13.874], [0.028, 4.129, -13.81], [-4.212, 3.897, -13.556], [-4.144, 6.434, -12.982], [-6.272, 4.22, -11.673], [2.112, 4.15, -11.637], [-2.141, 4.259, -11.629], [-0.023, 2.122, -10.491], [-0.002, 6.262, -10.45], [-4.196, 6.285, -10.216], [0.009, 4.194, -8.689], [0.003, 0.176, -8.634], [-4.173, 4.043, -8.624], [-6.264, 4.183, -7.278], [2.083, 4.184, -7.295], [-2.072, 4.17, -7.294], [-2.094, 6.259, -5.9], [-6.256, 6.277, -5.898], [-2.089, 2.089, -5.897], [-4.176, 2.088, -4.326], [-4.176, 6.264, -4.326], [0.0, 2.088, -4.326], [-4.176, 4.176, -2.748], [0.0, 0.0, -2.748], [0.0, 4.176, -2.748], [-6.264, 4.176, -1.374], [2.088, 4.176, -1.374], [-2.088, 4.176, -1.374], [-2.088, 6.264, 0.0], [-6.264, 6.264, 0.0], [-2.088, 2.088, 0.0], [-4.176, 2.088, 1.579], [-4.176, 6.264, 1.579], [0.0, 2.088, 1.579], [-4.176, 4.176, 3.158], [0.0, 0.0, 3.158], [0.0, 4.176, 3.158], [-6.264, 4.176, 4.531], [2.088, 4.176, 4.531], [-2.088, 4.176, 4.531], [-2.095, 6.281, 5.923], [-6.27, 6.239, 5.874], [-2.169, 2.089, 5.895], [-4.18, 2.16, 7.598], [0.004, 2.168, 7.545], [-4.242, 6.261, 7.56], [-2.972, 4.165, 8.901], [3.355, 4.274, 8.947], [0.745, 4.241, 9.041], [-6.09, 5.756, 10.135], [-4.314, 3.698, 11.1], [-2.159, 5.764, 11.239], [-2.176, 1.762, 11.459], [-4.052, 8.082, 11.229], [0.01, 3.711, 11.469], [1.39, 1.793, 12.807], [-4.825, 3.987, 13.816], [3.557, 3.649, 14.028], [-2.528, 5.858, 14.382], [-2.438, 2.029, 14.541], [-0.173, 3.957, 14.535], [1.321, 1.433, 15.193], [-6.635, 3.272, 17.113], [-3.154, 4.002, 17.146], [-0.925, 1.494, 17.29], [2.505, 2.383, 17.528], [0.02, 4.721, 17.696], [1.03, 0.789, 20.265], [-3.943, 5.846, 20.265], [-1.348, 3.426, 20.266], [1.872, 4.24, 20.371], [-4.736, 2.556, 20.157]]}, "structure_relaxed_in_r2scan": {"lattice_angstrom": [[4.176, 4.176, 0.0], [-8.351, 4.176, 0.0], [-0.846, 3.157, 41.494]], "species": ["Tm", "Tm", "Tm", "Tm", "Tm", "As", "As", "Ga", "Tm", "Tm", "Tm", "Ga", "Sb", "As", "Ga", "Tm", "Tm", "Tm", "Sb", "Sb", "Sb", "Ga", "Ga", "Ga", "As", "As", "As", "Ga", "Ga", "Ga", "Sb", "Sb", "Sb", "Ga", "Ga", "Ga", "As", "As", "As", "Ga", "Ga", "Ga", "Sb", "Sb", "Sb", "Ga", "Ga", "Ga", "As", "As", "As", "Ga", "Ga", "Ga", "Sb", "Sb", "Sb", "Ga", "Ga", "Ga", "Tm", "As", "Tm", "Tm", "As", "As", "Ga", "Tm", "Tm", "Sb", "Sb", "Tm", "Ga", "Tm", "Tm", "Tm", "Tm", "Sb", "Tm", "Tm", "Tm", "Tm", "Tm"], "cartesian_positions_angstrom": [[0.912, 1.658, -18.685], [-4.074, 6.64, -18.451], [1.92, 4.851, -18.529], [-1.61, 4.154, -18.514], [-4.951, 3.35, -18.507], [0.051, 5.337, -16.669], [-3.687, 4.762, -16.407], [-0.12, 0.382, -16.356], [-6.125, 6.316, -15.205], [-2.27, 2.41, -15.088], [-1.976, 6.546, -15.048], [0.018, 0.386, -13.871], [-0.041, 4.091, -13.762], [-4.201, 3.736, -13.38], [-4.132, 6.315, -13.006], [-6.327, 4.204, -11.727], [2.135, 4.158, -11.726], [-2.145, 4.313, -11.598], [-0.018, 2.138, -10.535], [0.0, 6.261, -10.445], [-4.24, 6.288, -10.242], [0.015, 4.181, -8.719], [0.002, 0.186, -8.687], [-4.184, 4.065, -8.663], [-6.271, 4.174, -7.294], [2.092, 4.181, -7.307], [-2.076, 4.163, -7.313], [-2.094, 6.249, -5.917], [-6.254, 6.272, -5.916], [-2.091, 2.084, -5.913], [-4.176, 2.088, -4.326], [-4.176, 6.264, -4.326], [0.0, 2.088, -4.326], [-4.176, 4.176, -2.748], [0.0, 0.0, -2.748], [0.0, 4.176, -2.748], [-6.264, 4.176, -1.374], [2.088, 4.176, -1.374], [-2.088, 4.176, -1.374], [-2.088, 6.264, 0.0], [-6.264, 6.264, 0.0], [-2.088, 2.088, 0.0], [-4.176, 2.088, 1.579], [-4.176, 6.264, 1.579], [0.0, 2.088, 1.579], [-4.176, 4.176, 3.158], [0.0, 0.0, 3.158], [0.0, 4.176, 3.158], [-6.264, 4.176, 4.531], [2.088, 4.176, 4.531], [-2.088, 4.176, 4.531], [-2.126, 6.295, 5.956], [-6.296, 6.223, 5.893], [-2.15, 2.102, 5.902], [-4.174, 2.196, 7.564], [-0.007, 2.134, 7.566], [-4.286, 6.213, 7.559], [-3.018, 4.17, 8.986], [3.312, 4.204, 8.939], [0.727, 4.263, 9.008], [-6.138, 5.749, 10.293], [-4.338, 3.658, 11.194], [-2.173, 5.742, 11.318], [-2.161, 1.701, 11.487], [-4.091, 8.007, 11.186], [0.015, 3.702, 11.428], [1.5, 1.907, 12.939], [-4.772, 4.033, 13.906], [3.648, 3.725, 13.994], [-2.494, 5.897, 14.371], [-2.384, 2.033, 14.533], [-0.136, 3.984, 14.484], [1.348, 1.439, 15.23], [-6.686, 3.295, 17.105], [-3.105, 3.982, 17.132], [-0.834, 1.506, 17.259], [2.617, 2.32, 17.475], [0.078, 4.684, 17.572], [1.084, 0.769, 20.146], [-3.903, 5.822, 20.095], [-1.267, 3.407, 20.087], [1.958, 4.27, 20.122], [-4.69, 2.53, 19.954]]}}], "notes_on_the_results": {"why_null": "Values of interface_energy_J_per_m2 and interface_energy_with_no_reservoir_J_per_m2 that aren't known to be sound are left out.", "notes": ["in cell 1 the two interfaces together are rich in the semiconductor's anions, as the search could choose among a face's endings and add atoms; a real contact with fewer to draw on could have another barrier", "at electron barriers under 0.19 eV the Fermi level is inside r²SCAN's own conduction band, whose electrons may hold the barrier up", "in its cell the two crystals have mixed, so the interface isn't abrupt: the barrier there is that of the mixed layer found, and not of the contact's own crystal and face, and the interface energy includes the heat of that reaction, as far as this thin cell and short search let it go", "the search could add or remove atoms at the chemical potentials given, as if from a reservoir", "the learned potential has this contact's own cell up to 4% from r²SCAN's, so its choice of cells, and the strain energy that the interface energy rests on, are less sure", "along (001) this ordered alloy is a stack of pure planes, and the search tried only three of each face's four endings, so which parent compound's layer meets the contact, and a surplus of up to a plane, may come from that limit or from only a slight preference"]}, "run_times": ["structure search with the learned potential PET-MAD (83 atoms): 382 s on 16 vCPUs (Intel Xeon).", "r²SCAN relaxation in our DFT code (83 atoms): 157 s on 16 vCPUs (Intel Xeon).", "r²SCAN single point in our DFT code (83 atoms): 1,161 s on 16 vCPUs (Intel Xeon)."]}